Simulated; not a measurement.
{"material": "amorphous SiO₂/largely crystalline HfO₂ with an oxide layer of 50% Ba and 50% Mg", "family": "dipole layers between amorphous silica and largely crystalline hafnia", "design": {"dopant": "Ba", "codopant": "Mg", "share": 50}, "added_cations_1e14_per_cm2": {"Ba": 3.63, "Mg": 3.63}, "method": "Learned potentials made this structure. NEP89 quenched the two films, and PET-MAD relaxed them, and then, with every mass set to 25 u, melted the middle of the stack at 5000 K, held it at 3200 K for 4.5 ps, cooled it to 1400 K in 9 ps and then to 100 K, and relaxed it. r²SCAN at 500 eV (PAW, Γ point, dipole correction) then relaxed it for up to 12 steps, towards 0.12 eV/Å. Atoms tagged 0 stayed where the potentials put them, and those tagged 2 moved as one body. The undoped stacks' and crystalline oxides' values were calculated beforehand in the DFT code, with the same PAW files. A threshold shift is the vacuum step of a blank, which is the same stack with a layer of HfO₂, less this stack's.", "check_against_measurements": "This method missed its check: for six elements, differences between mean shifts were 0.32 V off, where 0.25 was allowed and predicting no change gives 0.44. That supports a large change's direction, and not its size. The other quantities are unchecked. No measured shift was compared for Ba.", "limits": "There is no silicon channel, gate metal or fixed charge, and the layer was put at the interface by hand. The potentials have no explicit long-range electrostatics. PET-MAD's energies favour large dipoles more than r²SCAN's do, so it probably exaggerates differences between layers. The slab's free faces can set its gap. The melt's height is fixed by an assumed volume for each oxide, which the added thickness mostly repeats.", "note": "This is one small glass. Its step scatters from glass to glass by 0.6 to 1.2 V, depending on the layer, so only the mean of many is a prediction. A state's shares are as the DFT code divides it among the atoms, and another division would give other shares.", "zero_of_the_shifts": "The blank only adds HfO₂ to HfO₂, which should shift nothing, yet its vacuum step lies 0.26 ± 0.05 V from that of the stack with no layer, for an unknown cause. So the zero of these shifts is unsure by about that much, and those from the blank were mostly more negative than the measured ones.", "threshold_shift_of_all_cells_V": {"mean": -0.983, "standard_error": 0.074, "cells": 128, "mean_from_the_stack_with_no_layer": -0.718}, "r2SCAN": {"vacuum_step_hafnia_less_silica_eV": 1.351, "slab_gap_eV": 2.713, "highest_filled_state_shares": {"O": 0.94, "Si": 0.0, "Hf": 0.03, "Ba": 0.0, "Mg": 0.02}, "lowest_empty_state_shares": {"O": 0.71, "Si": 0.29, "Hf": 0.0, "Ba": 0.01, "Mg": 0.0}, "threshold_shift_V": -3.212, "largest_force_left_eV_per_angstrom": 0.665, "dopants": {"Ba": {"effective_coordination_number": 5.02, "oxygen_bond_angstrom": 2.676, "share_of_its_oxygens_on_Si": 0.78, "share_of_its_oxygens_on_Hf": 0.44}, "Mg": {"effective_coordination_number": 4.67, "oxygen_bond_angstrom": 2.026, "share_of_its_oxygens_on_Si": 0.71, "share_of_its_oxygens_on_Hf": 0.36}}, "Si_O_Si_bridges": 39, "oxygens_on_one_Si": 17, "O_O_bonds": 0}, "structure_from_the_learned_potentials": {"cell_angstrom": [10.5, 10.5, 29.0], "elements": "O O O O Si O Si O O O O O Si O O Si Si Si O Si Si O O O Si O Si O O Si O O O Si O O O O O Si Si O O Si O O O O O Si Si O O O O O O Si Si O Si O O O Si Si O O Si O O Si O Hf Hf O O O O O O O O O O O O Hf O O Hf Hf O O O Hf Hf O O Hf O Hf Hf O Hf Hf Hf Hf O O Hf O Hf O O O O O O O O O O Hf O O O O Hf Hf Hf Hf O O O O Hf O Hf O O Hf O O O O Ba Mg Ba Mg O Ba O Mg O Ba O O Mg O", "tags": "0100111100100001010001101111000100100000111011001000101111110001101011012121122222111221122212221112111211211122221211112111212221121222222121111111111111111111", "positions_angstrom": [[7.958, 3.794, 7.706], [6.352, 8.593, 10.0], [5.118, 6.359, 5.405], [9.864, 5.05, 6.155], [2.893, 9.628, 9.7], [0.828, 2.805, 9.858], [3.08, 4.305, 11.012], [7.306, 8.444, 12.454], [9.252, 0.925, 7.857], [0.346, 1.408, 5.724], [4.538, 4.38, 11.636], [6.62, 9.999, 7.719], [1.799, 3.466, 8.668], [5.679, 4.941, 7.494], [5.818, 0.955, 5.546], [1.802, 7.311, 11.338], [1.825, 1.175, 6.401], [7.041, 7.599, 11.088], [1.164, 7.209, 6.612], [4.845, 2.131, 6.097], [5.746, 4.946, 5.862], [6.401, 3.869, 9.784], [7.057, 3.958, 12.294], [1.703, 10.051, 6.407], [1.511, 1.805, 11.052], [5.807, 7.464, 16.323], [0.622, 7.663, 14.283], [6.149, 6.27, 11.18], [5.318, 7.782, 7.735], [0.31, 5.913, 7.186], [3.46, 8.271, 6.06], [2.44, 2.984, 11.759], [8.858, 8.914, 8.886], [5.643, 9.071, 8.668], [2.896, 8.458, 10.844], [2.117, 8.838, 8.486], [7.311, 4.863, 5.397], [4.976, 3.59, 5.345], [1.847, 2.175, 7.689], [2.095, 8.552, 6.887], [9.592, 7.54, 9.511], [0.458, 7.602, 10.396], [7.636, 0.642, 9.934], [9.296, 1.217, 6.227], [9.567, 7.619, 16.606], [3.158, 3.904, 9.416], [4.357, 10.012, 8.986], [9.771, 6.56, 8.212], [8.46, 7.016, 10.527], [6.4, 3.652, 8.178], [5.002, 7.804, 6.135], [8.697, 2.614, 5.651], [2.289, 5.74, 11.123], [8.28, 0.032, 5.678], [0.409, 1.283, 12.06], [5.592, 10.425, 13.58], [4.67, 6.381, 14.363], [8.312, 10.422, 8.762], [7.098, 9.946, 13.436], [10.083, 6.424, 14.239], [6.719, 10.214, 6.082], [3.318, 1.574, 5.824], [5.481, 2.404, 7.607], [8.136, 0.611, 12.966], [9.914, 2.711, 16.163], [8.514, 4.124, 6.209], [2.294, 0.539, 10.284], [6.064, 8.851, 5.457], [6.089, 4.641, 11.254], [7.408, 6.077, 14.799], [1.253, 4.799, 7.919], [5.899, 6.111, 15.383], [6.252, 2.381, 21.831], [8.716, 9.388, 19.501], [7.717, 2.378, 23.224], [1.637, 7.51, 12.923], [10.124, 4.02, 19.976], [0.999, 5.881, 21.834], [0.999, 9.385, 21.831], [1.002, 2.384, 21.841], [8.975, 9.394, 21.633], [3.763, 7.635, 23.59], [7.313, 9.486, 17.88], [10.289, 9.028, 14.064], [9.928, 5.529, 17.918], [6.569, 4.126, 23.653], [3.726, 9.395, 21.635], [0.914, 0.619, 18.42], [4.878, 0.671, 20.025], [3.761, 4.133, 23.601], [5.139, 7.629, 22.124], [7.722, 5.878, 23.223], [4.888, 4.03, 19.958], [1.324, 7.634, 23.643], [8.977, 2.382, 21.642], [5.133, 0.631, 22.123], [6.038, 4.167, 18.22], [2.283, 7.632, 19.601], [7.58, 7.672, 19.724], [10.383, 0.634, 22.126], [1.996, 2.309, 18.062], [6.071, 7.635, 18.303], [3.386, 9.308, 19.484], [6.574, 7.629, 23.649], [3.339, 5.94, 19.541], [6.083, 0.655, 18.441], [7.722, 9.382, 23.22], [3.476, 2.381, 19.518], [10.138, 0.704, 20.005], [9.927, 9.772, 17.908], [2.471, 5.881, 23.22], [6.249, 9.38, 21.834], [2.47, 2.382, 23.228], [9.009, 4.133, 23.597], [2.362, 0.564, 19.838], [1.317, 0.631, 23.652], [4.768, 2.304, 17.96], [4.769, 9.472, 17.987], [1.945, 5.84, 17.81], [7.583, 0.637, 19.834], [9.008, 0.63, 23.598], [2.353, 4.153, 19.743], [7.218, 2.333, 17.945], [8.69, 5.891, 19.459], [6.566, 0.631, 23.649], [4.757, 5.914, 18.199], [3.759, 0.634, 23.597], [1.321, 4.135, 23.655], [10.386, 7.634, 22.121], [8.638, 2.413, 19.512], [0.687, 7.631, 17.766], [10.385, 4.13, 22.129], [10.105, 7.656, 19.695], [8.976, 5.884, 21.637], [9.013, 7.635, 23.59], [3.729, 5.879, 21.637], [2.47, 9.386, 23.218], [3.726, 2.386, 21.642], [5.134, 4.127, 22.128], [1.642, 7.605, 15.565], [6.25, 5.877, 21.838], [0.884, 4.107, 18.295], [4.832, 7.715, 19.998], [8.686, 3.671, 15.788], [7.652, 9.272, 14.805], [9.933, 2.328, 17.851], [4.081, 8.877, 15.093], [8.436, 7.569, 14.073], [6.7, 2.769, 14.566], [8.996, 5.682, 16.044], [9.951, 1.294, 15.398], [8.721, 2.507, 11.08], [0.737, 3.679, 16.181], [10.006, 0.396, 13.653], [1.932, 9.421, 17.853], [2.698, 5.104, 15.284], [7.285, 5.886, 17.941], [7.571, 4.137, 19.704], [8.758, 9.383, 16.375], [5.622, 4.615, 16.112]]}, "structure_after_r2SCAN": {"cell_angstrom": [10.5, 10.5, 29.0], "elements": "O O O O Si O Si O O O O O Si O O Si Si Si O Si Si O O O Si O Si O O Si O O O Si O O O O O Si Si O O Si O O O O O Si Si O O O O O O Si Si O Si O O O Si Si O O Si O O Si O Hf Hf O O O O O O O O O O O O Hf O O Hf Hf O O O Hf Hf O O Hf O Hf Hf O Hf Hf Hf Hf O O Hf O Hf O O O O O O O O O O Hf O O O O Hf Hf Hf Hf O O O O Hf O Hf O O Hf O O O O Ba Mg Ba Mg O Ba O Mg O Ba O O Mg O", "tags": "0100111100100001010001101111000100100000111011001000101111110001101011012121122222111221122212221112111211211122221211112111212221121222222121111111111111111111", "positions_angstrom": [[7.958, 3.794, 7.706], [6.366, 8.569, 9.962], [5.118, 6.359, 5.405], [9.864, 5.05, 6.155], [2.904, 9.626, 9.688], [0.818, 2.802, 9.837], [3.072, 4.271, 10.964], [7.282, 8.434, 12.335], [9.252, 0.925, 7.857], [0.346, 1.408, 5.724], [4.51, 4.351, 11.59], [6.62, 9.999, 7.719], [1.799, 3.466, 8.668], [5.679, 4.941, 7.494], [5.818, 0.955, 5.546], [1.842, 7.266, 11.234], [1.825, 1.175, 6.401], [7.036, 7.541, 11.03], [1.164, 7.209, 6.612], [4.845, 2.131, 6.097], [5.746, 4.946, 5.862], [6.394, 3.846, 9.773], [6.959, 3.903, 12.313], [1.703, 10.051, 6.407], [1.504, 1.781, 11.016], [5.622, 7.397, 15.964], [0.558, 7.505, 14.035], [6.137, 6.224, 11.08], [5.318, 7.782, 7.735], [0.31, 5.913, 7.186], [3.46, 8.271, 6.06], [2.424, 2.961, 11.719], [8.858, 8.914, 8.886], [5.643, 9.071, 8.668], [2.946, 8.426, 10.788], [2.117, 8.838, 8.486], [7.311, 4.863, 5.397], [4.976, 3.59, 5.345], [1.847, 2.175, 7.689], [2.095, 8.552, 6.887], [9.595, 7.541, 9.506], [0.484, 7.604, 10.341], [7.664, 0.706, 9.938], [9.296, 1.217, 6.227], [9.347, 7.51, 16.089], [3.186, 3.848, 9.372], [4.357, 10.012, 8.986], [9.771, 6.56, 8.212], [8.464, 6.978, 10.483], [6.4, 3.652, 8.178], [5.002, 7.804, 6.135], [8.697, 2.614, 5.651], [2.278, 5.703, 10.958], [8.28, 0.032, 5.678], [0.426, 1.204, 12.007], [5.56, 10.463, 13.304], [4.598, 6.278, 13.973], [8.339, 10.439, 8.803], [7.054, 9.924, 13.222], [10.087, 6.227, 13.879], [6.719, 10.214, 6.082], [3.318, 1.574, 5.824], [5.481, 2.404, 7.607], [8.156, 0.564, 12.858], [9.823, 2.575, 15.733], [8.514, 4.124, 6.209], [2.296, 0.534, 10.231], [6.064, 8.851, 5.457], [6.059, 4.609, 11.245], [7.344, 6.029, 14.529], [1.253, 4.799, 7.919], [5.807, 6.042, 15.028], [5.784, 2.348, 21.444], [8.267, 9.342, 19.196], [7.249, 2.346, 22.836], [1.722, 7.444, 12.808], [9.654, 3.994, 19.613], [0.531, 5.849, 21.447], [0.532, 9.353, 21.444], [0.534, 2.352, 21.454], [8.507, 9.362, 21.246], [3.295, 7.602, 23.203], [6.863, 9.416, 17.58], [10.188, 8.817, 13.671], [9.265, 5.274, 17.465], [6.101, 4.094, 23.266], [3.258, 9.363, 21.247], [0.476, 0.624, 17.945], [4.404, 0.631, 19.62], [3.294, 4.1, 23.213], [4.671, 7.597, 21.737], [7.254, 5.846, 22.835], [4.417, 4.027, 19.573], [0.856, 7.601, 23.256], [8.51, 2.35, 21.254], [4.665, 0.599, 21.736], [5.606, 4.11, 17.901], [1.811, 7.699, 19.183], [7.115, 7.665, 19.404], [9.915, 0.602, 21.738], [1.546, 2.352, 17.673], [5.622, 7.603, 17.974], [2.951, 9.347, 19.082], [6.107, 7.597, 23.262], [2.85, 5.951, 19.165], [5.63, 0.627, 18.064], [7.254, 9.35, 22.833], [3.0, 2.387, 19.14], [9.688, 0.707, 19.575], [9.53, 9.627, 17.614], [2.004, 5.849, 22.833], [5.781, 9.348, 21.447], [2.002, 2.35, 22.841], [8.541, 4.101, 23.21], [1.884, 0.575, 19.405], [0.85, 0.599, 23.265], [4.314, 2.287, 17.57], [4.344, 9.448, 17.57], [1.377, 5.859, 17.548], [7.118, 0.623, 19.445], [8.541, 0.598, 23.211], [1.89, 4.148, 19.397], [6.797, 2.281, 17.478], [8.232, 5.828, 19.09], [6.098, 0.599, 23.262], [4.147, 5.836, 17.684], [3.292, 0.602, 23.209], [0.853, 4.103, 23.268], [9.919, 7.602, 21.734], [8.211, 2.362, 19.109], [0.368, 7.721, 17.414], [9.918, 4.098, 21.742], [9.632, 7.555, 19.297], [8.508, 5.852, 21.25], [8.546, 7.603, 23.203], [3.261, 5.847, 21.25], [2.003, 9.354, 22.831], [3.259, 2.354, 21.255], [4.666, 4.095, 21.741], [1.503, 7.543, 15.36], [5.782, 5.845, 21.451], [0.401, 4.112, 17.971], [4.334, 7.645, 19.592], [8.6, 3.236, 14.909], [7.518, 9.271, 14.61], [9.511, 2.331, 17.411], [3.934, 8.761, 14.664], [8.472, 7.567, 14.053], [6.275, 2.481, 14.432], [9.055, 5.3, 15.42], [10.363, 1.096, 15.306], [8.745, 2.553, 11.3], [0.388, 3.821, 15.822], [10.012, 0.23, 13.561], [1.554, 9.48, 17.409], [2.68, 5.064, 15.291], [6.698, 5.86, 17.78], [7.107, 4.025, 19.351], [8.276, 9.102, 16.273], [5.471, 4.563, 15.764]]}, "run_times": ["melt and quench of 2 cells with the learned potential PET-MAD, 64 runs (160 atoms): 2,010 to 4,848 s each on 4 vCPUs (AMD EPYC, Intel Xeon).", "r²SCAN relaxation, 128 runs (160 atoms): 110 to 1,041 s each on 16 vCPUs (AMD EPYC, Intel Xeon).", "HSE06 single point, 4 runs (160 atoms): 398 to 559 s each on 16 vCPUs (AMD EPYC)."]}